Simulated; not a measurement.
{"formula": "Ta2Cr3Cu", "space_group": "P6_3/mmc", "property": "electric field gradients and quadrupole couplings", "method": {"name": "r²SCAN", "program": "dft", "known_error": "In our tests on 74 crystals, none a known magnet or with a U, 83 quadrupole couplings lay typically 10% from the measured ones, but small ones can be far off, and in four salts with nearly degenerate d orbitals Fe's Mössbauer splittings were mostly 1.6 to 3 times too large."}, "notes": ["The gradients are for atoms at rest. Vzz is the tensor's principal value of largest size. A coupling is the size of eQVzz/h, for the isotope's tabulated quadrupole moment Q (Stone, IAEA, INDC(NDS)-0833, 2021).", "Spin–orbit coupling is left out, which can move the gradients at and beside Ta. In our tests it moved some heavy elements' by next to nothing, and Bi's in Bi₂Se₃ by over half.", "The gradients are those of the magnetic state, whose order, uneven filling of the orbitals or slight distortion can give a site a gradient or an asymmetry that the structure's symmetry forbids. Where it makes a site's atoms differ, the largest is given. An NQR line leaves out the hyperfine field of that order, which would split it.", "The remaining notes are on the crystal's structure and ground state.", "r²SCAN puts the magnetic metals Cr, Fe and Co too low in energy beside many of their compounds, so one that has been made can seem unstable, most of all where that element is among its competing phases.", "r²SCAN can give a metal moments that are too large, or that the real one lacks, and can choose the wrong order."], "caution": "Some of these results are doubtful; see the notes after them.", "structure": {"cell": {"a": 4.769, "c": 8.295}, "sites": [["Ta", "4f", "1/3", "2/3", 0.0659], ["Cr", "6h", 0.8289, 0.6578, 0.25], ["Cu", "2a", 0, 0, 0]], "relaxed_in": "r²SCAN", "starting_structure": "a calculated one from the Materials Project"}, "values": {"sites": {"Ta": {"Vzz_1e21_V_per_m2": -3.8, "asymmetry": 0.05, "isotope": "181Ta", "quadrupole_coupling_size_MHz": 292, "highest_NQR_line_MHz": 62.5}, "Cr": {"Vzz_1e21_V_per_m2": -1.98, "asymmetry": 0.5, "isotope": "53Cr", "quadrupole_coupling_size_MHz": 7.18, "highest_NQR_line_MHz": 3.73}, "Cu": {"Vzz_1e21_V_per_m2": 0.46, "asymmetry": 0.04, "Vzz_axis": "at 29° to its shortest bond (to Cr)", "isotope": "63Cu", "quadrupole_coupling_size_MHz": 2.43, "highest_NQR_line_MHz": 1.22}}}, "ground_state": {"method": "r²SCAN", "program": "dft", "energy_above_hull_meV_per_atom": 114, "magnetic_order": "ferrimagnetic", "kind_of_order_is_decided_in_this_method": false}, "notes_on_the_results": {"notes": ["Among the atoms of Cu, Vzz lies along 2 different directions.", "By Löwdin's projections, Cu's d orbitals hold 9.57 electrons, and dxy + dx²−y² − (dxz + dyz)/2 − dz² is 0.00, with z along the axis of Vzz. These counts move charge from anions to cations, so they compare only between sites with like neighbours, and to about 0.03 electron. A positive imbalance makes Vzz more positive, but uneven p orbitals, which aren't counted, often outweigh it.", "At Ta and Cr, a coarser mesh of k-points may change the gradient by up to a quarter, or by 0.04 × 10²¹ V/m² where it is small.", "The remaining notes are on the crystal's structure and ground state.", "In its magnetic order, a distortion strains the crystal by up to 0.4%, which is averaged out in the structure that is given."]}, "run_times": {"this_property": ["r²SCAN single point with electric field gradients, 2 runs (12 atoms, spin-polarised): 66 s (540 k-points) and 2.2 min (1,152 k-points) on 16 vCPUs (Intel Xeon).", "r²SCAN single point (12 atoms, 540 k-points, spin-polarised): 64 s on 16 vCPUs (Intel Xeon).", "Together these used 69 vCPU-minutes."]}}